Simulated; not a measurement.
{"formula": "C4H5BrN2S", "space_group": "Pca2_1", "property": "electric field gradients and quadrupole couplings", "method": {"name": "r²SCAN+rVV10", "program": "dft", "known_error": "In our tests on 74 crystals, 83 quadrupole couplings of various elements lay typically 10% from the measured ones, and within 25% four times in five, though small ones can be far off."}, "notes": ["The gradients are for atoms at rest. Vzz is the tensor's principal value of largest size. A coupling is the size of eQVzz/h, for the isotope's tabulated quadrupole moment Q (Stone, IAEA, INDC(NDS)-0833, 2021). A site's number counts its element's sites in the structure's order.", "Our tests had no ²H, and no ¹⁴N in a molecule. Where water or a CH₃, NH₃ or NH₄ group turns, a measured coupling is an average, and can be far smaller.", "The remaining notes are on the crystal's structure and ground state.", "In a crystal of molecules, the gap in r²SCAN+rVV10 was typically 35 to 45% narrower than by G₀W₀ in our tests."], "caution": "Some of these results are doubtful; see the notes after them.", "structure": {"cell": {"a": 13.971, "b": 4.582, "c": 10.317}, "sites": [["C", "4a", 0.0767, 0.0852, 0], ["C", "4a", 0.081, 0.8771, 0.9033], ["C", "4a", 0.1711, 0.7977, 0.8625], ["C", "4a", 0.2475, 0.1107, 0.0174], ["H", "4a", 0.0101, 0.1691, 0.039], ["H", "4a", 0.0172, 0.7838, 0.8612], ["H", "4a", 0.1486, 0.3505, 0.1241], ["H", "4a", 0.1844, 0.6415, 0.7852], ["H", "4a", 0.1845, 0.8421, 0.3838], ["N", "4a", 0.1567, 0.1985, 0.0495], ["N", "4a", 0.2492, 0.9103, 0.9188], ["S", "4a", 0.1548, 0.232, 0.5906], ["Br", "4a", 0.0783, 0.6493, 0.255]], "relaxed_in": "r²SCAN+rVV10", "starting_structure": "a measured one from the Crystallography Open Database"}, "values": {"sites": {"C1": {"Vzz_1e21_V_per_m2": 4.65, "asymmetry": 0.82}, "C2": {"Vzz_1e21_V_per_m2": 2.36, "asymmetry": 0.59}, "C3": {"Vzz_1e21_V_per_m2": 4.2, "asymmetry": 0.93}, "C4": {"Vzz_1e21_V_per_m2": -2.29, "asymmetry": 0.63}, "H1": {"Vzz_1e21_V_per_m2": 2.71, "asymmetry": 0.05, "isotope": "2H", "quadrupole_coupling_size_MHz": 0.188, "highest_NQR_line_MHz": 0.143}, "H2": {"Vzz_1e21_V_per_m2": 2.74, "asymmetry": 0.08, "isotope": "2H", "quadrupole_coupling_size_MHz": 0.19, "highest_NQR_line_MHz": 0.146}, "H3": {"Vzz_1e21_V_per_m2": 2.42, "asymmetry": 0.17, "isotope": "2H", "quadrupole_coupling_size_MHz": 0.167, "highest_NQR_line_MHz": 0.132}, "H4": {"Vzz_1e21_V_per_m2": 2.59, "asymmetry": 0.05, "isotope": "2H", "quadrupole_coupling_size_MHz": 0.179, "highest_NQR_line_MHz": 0.136}, "H5": {"Vzz_1e21_V_per_m2": 2.48, "asymmetry": 0.17, "isotope": "2H", "quadrupole_coupling_size_MHz": 0.171, "highest_NQR_line_MHz": 0.136}, "N1": {"Vzz_1e21_V_per_m2": 3.39, "asymmetry": 0.63, "isotope": "14N", "quadrupole_coupling_size_MHz": 1.68, "highest_NQR_line_MHz": 1.52}, "N2": {"Vzz_1e21_V_per_m2": 3.41, "asymmetry": 0.68, "isotope": "14N", "quadrupole_coupling_size_MHz": 1.69, "highest_NQR_line_MHz": 1.55}, "S": {"Vzz_1e21_V_per_m2": -19.6, "asymmetry": 0.99, "isotope": "33S", "quadrupole_coupling_size_MHz": 32.9, "highest_NQR_line_MHz": 18.9}, "Br": {"Vzz_1e21_V_per_m2": -6.24, "asymmetry": 0.72, "Vzz_axis": "at 87° to the line to its nearest atom, an H", "isotope": "79Br", "quadrupole_coupling_size_MHz": 46.6, "highest_NQR_line_MHz": 25.2}}}, "ground_state": {"method": "r²SCAN+rVV10", "program": "dft", "energy_above_hull_meV_per_atom": 215, "magnetic_order": "none"}, "notes_on_the_results": {"notes": ["By Löwdin's projections, Br's p orbital along the axis of Vzz holds 1.94 electrons, and the two across it 1.86 each on average. These counts move charge from anions to cations, so they compare only between sites with like neighbours, and to about 0.03 electron. In our tests an imbalance of under 0.2 electron followed the gradient poorly.", "Where the asymmetry is near 1, Vzz's sign and axis say little."]}, "run_times": {"this_property": ["r²SCAN+rVV10 single point with electric field gradients (52 atoms, 60 k-points): 24 s on 16 vCPUs (AMD EPYC).", "r²SCAN+rVV10 single point (52 atoms, 60 k-points): 32 s on 16 vCPUs (AMD EPYC).", "Together these used 15 vCPU-minutes."]}}